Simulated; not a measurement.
{"formula": "Cs3RbAu2As2", "space_group": "Pm", "property": "Bader charges", "method": {"name": "r²SCAN+rVV10, with Bader's analysis of the density", "program": "our DFT code", "known_error": "In our tests on over 100 crystals, our DFT code's and VASP's mean charges of an element differed by 0.01 e in the median, and by about 0.3 e at most, in perchlorates, where our DFT code's match a calculation with all the electrons."}, "notes": ["A Bader charge is not an oxidation state: in a salt it's usually smaller, and in an alloy it also counts how the atoms share the space.", "Our own script averages the atoms' charges, and gives any maximum of the density on a bond between two like atoms of a non-metal or metalloid to those atoms.", "The values leave out spin–orbit coupling."], "caution": "The crystal's structure or ground state is in some doubt; see the notes after the results.", "values": {"mean_charges_e": {"Cs": 0.71, "Rb": 0.75, "Au": -0.55, "As": -0.89}, "mean_basin_volumes_Å3": {"Cs": 37.1, "Rb": 29.4, "Au": 32.0, "As": 36.2}}, "structure": {"cell": {"a": 6.515, "b": 6.558, "c": 6.852, "beta": 108.87}, "sites": [["Cs", "1a", 0, 0, 0], ["Cs", "1a", 0.3526, 0, 0.666], ["Cs", "1b", 0.0662, 0.5, 0.3381], ["Rb", "1b", 0.7184, 0.5, 0.6663], ["Au", "2c", 0.5326, 0.2492, 0.1737], ["As", "1a", 0.7684, 0, 0.4221], ["As", "1b", 0.3105, 0.5, 0.9175]], "relaxed_in": "r²SCAN+rVV10", "starting_structure": "a calculated one from the Open Quantum Materials Database"}, "ground_state": {"method": "r²SCAN+rVV10", "program": "our DFT code", "energy_above_hull_meV_per_atom": 3, "magnetic_order": "none"}, "notes_on_the_results": {"notes": ["The remaining notes are on the crystal's structure and ground state.", "At its size, the gap in r²SCAN+rVV10 is typically 20 to 40% too narrow, by our tests, and can be under half the real one."]}, "run_times": {"this_property": ["Our DFT code, r²SCAN+rVV10 single point with Bader charges (8 atoms, 150 k-points): 64 s on 4 vCPUs (Intel Xeon)."]}}